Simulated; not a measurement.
{"formula": "Mo9NiSi6", "space_group": "I-42m", "property": "relaxed structure and formation energy", "method": {"name": "r²SCAN", "program": "dft", "known_error": "On alloys and other crystals with few anions or none in our tests, it missed measured formation enthalpies by 0.05 eV per atom and volumes by 1.5% on average. Its competing phases and elements may have used any of our builds. Put on one zero, their energies agreed within 0.13 meV per atom in nine of ten, but about one magnetic run in fifty ended in another state."}, "notes": ["A learned potential took the relaxation's first steps, and DFT finished it. No distortion of lower symmetry was looked for, except any that an order of spins or orbitals brings, so the crystal may be unstable against one.", "The hull is built from a list of measured and predicted phases of these elements, in the same method. Most of those were relaxed by a learned potential and then loosely by DFT, which in a few left the potential's cell as it was.", "In our tests the cohesive energies of 22 transition metals missed by 0.4 eV per atom on average, and a compound carries its elements' errors in proportion.", "The states at the Fermi level are averaged over about 0.1 eV.", "A label such as Mo1 counts that element's sites, in the structure's order.", "The formation energy is relative to bcc Mo, ferromagnetic fcc Ni and diamond Si.", "Our list of phases has no other structure of this formula, so none was compared.", "The relaxed crystal is itself among the listed phases, one from the Materials Project."], "structure": {"cell": {"a": 9.54, "c": 4.898}, "sites": [["Mo", "2a", 0, 0, 0], ["Mo", "16j", 0.078, 0.2756, 0.2487], ["Ni", "2b", 0, 0, 0.5], ["Si", "4c", 0, 0.5, 0], ["Si", "8i", 0.1602, 0.1602, 0.7273]], "relaxed_in": "r²SCAN", "before_relaxation": {"source": "a calculated one from the Materials Project", "space_group": "I-42m", "cell": {"a": 9.601, "c": 4.931}, "sites": [["Mo", "2a", 0, 0, 0], ["Mo", "16j", 0.0779, 0.2755, 0.2486], ["Ni", "2b", 0, 0, 0.5], ["Si", "4c", 0, 0.5, 0], ["Si", "8i", 0.1605, 0.1605, 0.7285]]}}, "values": {"formation_energy_eV_per_atom": -0.381, "energy_above_hull_meV_per_atom": 41, "cohesive_energy_eV_per_atom": 5.59, "band_gap_eV": 0.0, "states_at_fermi_level_per_eV_per_atom": 0.52, "unenhanced_sommerfeld_coefficient_mJ_per_K2_per_mol_of_atoms": 1.22, "density_g_per_cm3": 8.13, "volume_Å3_per_atom": 13.93, "magnetic_order": "none", "dimensions_of_bonding": 3, "is_polar": false, "nearest_neighbours_Å": {"Ni–Si": 2.43, "Mo–Ni": 2.45, "Si–Si": 2.45, "Mo–Si": 2.53}, "neighbours": {"Mo1": "2 Ni at 2.45 Å, 4 Si at 2.54 Å and 8 Mo at 2.99 Å", "Mo2": "6 Si at 2.53 to 2.89 Å, 8 Mo at 2.67 to 3.21 Å and 1 Ni at 3.00 Å", "Ni": "4 Si at 2.43 Å and 10 Mo (2 at 2.45 and 8 at 3.00 Å)", "Si1": "2 Si at 2.45 Å and 8 Mo (4 at 2.57 and 4 at 2.58 Å)", "Si2": "1 Ni at 2.43 Å and 9 Mo at 2.53 to 2.89 Å"}, "lowest_mixture_of_other_formulas": [{"formula": "Mo5Si3", "space_group": "I4/mcm", "share_of_atoms": 0.786, "formation_energy_eV_per_atom": -0.399, "structure_is_from": "the Materials Project"}, {"formula": "MoNiSi", "space_group": "Cmcm", "share_of_atoms": 0.188, "formation_energy_eV_per_atom": -0.512, "structure_is_from": "our own calculations"}, {"formula": "MoSi2", "space_group": "I4/mmm", "share_of_atoms": 0.027, "formation_energy_eV_per_atom": -0.471, "structure_is_from": "the Materials Project"}], "energy_above_that_mixture_meV_per_atom": 41}, "notes_on_the_results": {"notes": ["No lower state came from starting with parallel or opposed spins."]}, "run_times": {"relaxation_and_ground_state": ["The learned potential PET-OMat, first guess at the structure, which DFT may not use (16 atoms): 10 s on 4 vCPUs (AMD EPYC).", "r²SCAN single point, 6 runs (16 atoms): from 11 s (192 k-points, light settings) to 59 s (384 k-points) on 4 vCPUs, summing to 2.8 min.", "r²SCAN single point, 3 runs (spin-polarised, light settings): from 16 s (16 atoms, 160 k-points) to 28 s (32 atoms, 80 k-points) on 16 vCPUs, summing to 67 s.", "r²SCAN single point (32 atoms, 96 k-points, spin-polarised, light settings): 4 s on one H100 GPU.", "r²SCAN relaxation (16 atoms, 160 k-points, 5 steps): 29 s on 4 vCPUs (Intel Xeon Platinum 8488C).", "r²SCAN single point with band energies (16 atoms, 192 k-points, bands at 129 k-points): 4 s on one H100 GPU.", "Together these used 31 vCPU-minutes and 8 s of an H100."]}}